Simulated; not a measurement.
{"formula": "V2Ir9Cu", "space_group": "P4/mmm", "property": "orbital make-up of the electronic states", "method": {"name": "r²SCAN, with Löwdin's projections of the states", "program": "our DFT code", "known_error": "In our tests on 61 crystals, our DFT code and VASP agreed within 0.05 eV on a centre and 1 point on a share nine times in ten, but another choice of orbitals often changes a share by 10 to 60% of itself, and typically moves a centre by 0.1 eV, or by 0.3 for an early metal's d and 0.7 for a metal's p."}, "notes": ["Our DFT code projects the states on free atoms' orbitals, made orthogonal by Löwdin's method, and our own script averages over energy, so counts and shares are approximate.", "A shell's centre is the mean energy of the middle 80% of its filled states, over all its element's atoms, and its marks are the means around their 10% and 90% points. Its count includes its share of the bonds, so a formally empty shell has one too.", "Energies are from the Fermi level, and states are counted down to −12 eV, or −17 for V 3d. A shell may have gaps between its marks, so its centre is a mean and needn't be a level. Weight in a distant band can pull a mark far out, and the centre too.", "Densities of states are of both spins, and are converged to about 5%, except beside narrow peaks and in dips. Those at the Fermi level are averaged over about 0.1 eV, so beside a steep edge they take in its tail.", "The rest of the states lies in shells that aren't named, such as most elements' outer s, or in no orbital, as between the atoms. Most metals' empty p shells aren't projected on, so their neighbours' counts and shares take in part of that weight.", "These states are calculated without spin–orbit coupling, which would split Ir 5d."], "structure": {"cell": {"a": 3.808, "c": 11.414}, "sites": [["V", "2g", 0, 0, 0.3265], ["Ir", "1c", 0.5, 0.5, 0], ["Ir", "2e", 0, 0.5, 0.5], ["Ir", "2h", 0.5, 0.5, 0.335], ["Ir", "4i", 0, 0.5, 0.1709], ["Cu", "1a", 0, 0, 0]], "relaxed_in": "r²SCAN", "starting_structure": "a calculated one from the Alexandria database"}, "values": {"filled_shells": {"V 3d": {"electrons_per_atom": 3.8, "centre_eV": -2.6, "lower_mark_eV": -6.0, "upper_mark_eV": -0.6}, "Ir 5d": {"electrons_per_atom": 7.9, "centre_eV": -3.58, "lower_mark_eV": -6.3, "upper_mark_eV": -0.8}, "Cu 3d": {"electrons_per_atom": 9.6, "centre_eV": -2.99, "lower_mark_eV": -4.8, "upper_mark_eV": -1.4}}, "states_at_the_fermi_level_per_eV_per_atom": 0.67, "mean_states_per_eV_per_atom_in_ranges_from_the_fermi_level": {"−1.5 to 0 eV": 1.05, "−0.3 to 0 eV": 0.95, "0 to 0.3 eV": 0.61, "0 to 1.5 eV": 0.8}, "shares_at_the_fermi_level_percent": {"Ir 5d": 73, "V 3d": 13, "Cu 3d": 4, "the rest": 10}, "states_at_the_fermi_level_per_eV_per_atom_of_its_element": {"V 3d": 0.51, "Ir 5d": 0.65, "Cu 3d": 0.3}}, "ground_state": {"method": "r²SCAN", "program": "our DFT code", "energy_above_hull_meV_per_atom": 46, "magnetic_order": "none"}, "notes_on_the_results": {"notes": ["Within 1.5 eV of the Fermi level the density of states, per eV and atom and averaged over about 0.1 eV, is highest (1.30) at the upper end of that range. Within 1.5 eV of the Fermi level it is lowest (0.52) at +0.60 eV."]}, "run_times": {"this_property": ["Our DFT code, r²SCAN single point with density of states (12 atoms, 243 k-points, 1,734-point k-mesh for the density of states): 35 s on 16 vCPUs (Intel Xeon)."]}}